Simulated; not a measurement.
{"formula": "CsRb2U2O7", "space_group": "Cmcm", "property": "magnetic ground state among collinear orders", "method": {"name": "r²SCAN+U (U = 1 eV on uranium)", "program": "dft", "known_error": "On oxides and halides of Ce and uranium we have tested it on only two measured magnets, which are too few to give its error."}, "notes": ["The moments are spins alone, and a site's is that within a sphere whose radius is about 0.4 of its atom's shortest bond.", "A label such as U1 counts that element's sites, in the structure's order.", "The values with spin–orbit coupling rest on a further run, with no atom moved and the spins started along c. All the others leave it out. A small change in an actinide's spin doesn't show that the coupling matters little.", "The moments on uranium are the spins alone, without the orbital moment, which opposes the spin and is usually as large or larger. The real moments on uranium, and their order, may be quite different, or they may vanish.", "In our tests on UO₂, CeO₂ and CeF₃, the gap in r²SCAN+U was about 1 to 3 eV too narrow (against the measured gaps in Chen and Kaltsoyannis, J. Phys. Chem. C 126, 11426, 2022; Lukens et al., Chemical Science, 2023; and Itoh et al., Journal of Luminescence, 2009).", "With spin–orbit coupling a gap in r²SCAN+U is usually too narrow, so it needn't be nearer the real one than the gap without.", "With a U, an order of the f orbitals can distort a crystal far more than it really does."], "caution": "Some of these results are doubtful; see the notes after them.", "structure": {"cell": {"a": 6.181, "b": 22.936, "c": 6.181}, "sites": [["Cs", "4c", 0, 0.2501, 0.25], ["Rb", "4c", 0, 0.0584, 0.25], ["Rb", "4c", 0, 0.442, 0.25], ["U", "4c", 0, 0.652, 0.25], ["U", "4c", 0, 0.8463, 0.25], ["O", "4c", 0, 0.5665, 0.25], ["O", "4c", 0, 0.7575, 0.25], ["O", "4c", 0, 0.9302, 0.25], ["O", "16h", 0.2481, 0.1525, 0.5014]], "relaxed_in": "r²SCAN+U (U = 1 eV on uranium)", "starting_structure": "a calculated one from the Alexandria database"}, "values": {"magnetic_order": "ferromagnetic", "net_moment_μB_per_formula_unit": 1.0, "magnetisation_T": 0.053, "site_moments_μB": {"U1": 0.84, "O1": -0.04}, "with_spin_orbit": {"sizes_of_spin_moments_μB": {"U": {"from": 0.02, "to": 0.78}}, "net_spin_moment_μB_per_formula_unit": 0.94}, "without_it_on_the_same_k_points": {"sizes_of_spin_moments_μB": {"U": {"from": 0.02, "to": 0.84}}, "net_spin_moment_μB_per_formula_unit": 1.0}}, "ground_state": {"method": "r²SCAN+U", "program": "dft", "energy_above_hull_meV_per_atom": 56}, "notes_on_the_results": {"notes": ["By their coarse meshes of k-points, the list's energies can be several meV off.", "The crystal's relaxation began in space group I4/mmm with 12 atoms in the primitive cell, and didn't keep that symmetry.", "This is the lowest state found from 13 collinear starts. The list's distances and energies, per magnetic atom, are from rougher runs with fewer k-points, on the structure relaxed from parallel spins. With the full k-points, and relaxed only where that promised a gain, the best other state lies 371 meV per magnetic atom higher. The list leaves out further states, from −1.0 up. In the list, the states at −5.9, −1.2, −1.1 and 0 are metals. The atoms that count as magnetic here are half of the U.", "The electrons with a U may settle in several states, and this is the lowest that a search found in this cell. The orbitals with a U have less symmetry than the starting structure, and the atoms were free to follow."]}}